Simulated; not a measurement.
{"formula": "Tl2Pb3PaSe6", "space_group": "C2/m", "property": "orbital make-up of the electronic states", "method": {"name": "r²SCAN+rVV10, with Löwdin's projections of the states", "program": "our DFT code", "known_error": "In our tests on 61 crystals, our DFT code and VASP agreed within 0.05 eV on a centre and 1 point on a share nine times in ten, but another choice of orbitals often changes a share by 10 to 60% of itself, and typically moves a centre by 0.1 eV, or by 0.3 for an early metal's d and 0.7 for a metal's p."}, "notes": ["Our DFT code projects the states on free atoms' orbitals, made orthogonal by Löwdin's method, and our own script averages over energy, so counts and shares are approximate.", "A shell's centre is the mean energy of the middle 80% of its filled states, over all its element's atoms, and its marks are the means around their 10% and 90% points. Its count includes its share of the bonds, so a formally empty shell has one too.", "Energies are from the valence-band top, and states are counted down to −12 eV, or −17 for Tl 6s, Tl 6p, Pb 6s, Pb 6p, Pa 6d and Se 4p. A shell may have gaps between its marks, so its centre is a mean and needn't be a level. Weight in a distant band can pull a mark far out, and the centre too.", "In reality the 5f states of Pa are much changed by spin–orbit coupling and by correlation, which are left out, so their figures are only a rough guide.", "The shares of the highest filled and the lowest empty state are means over any states that are degenerate with them. Those within 0.3 eV can differ, since a flatter band nearby can outweigh that state.", "The rest of the states lies in shells that aren't named, such as most elements' outer s, or in no orbital, as between the atoms. Most metals' empty p shells aren't projected on, so their neighbours' counts and shares take in part of that weight.", "The d shell of Pa is wide enough to take in part of the neighbours' states, so its weight in the filled states can be too high.", "These states are calculated without spin–orbit coupling, which would split Pb 6p, Se 4p and Tl 6p, and could mix or swap the make-up of the band edges.", "The remaining notes are on the crystal's structure and ground state.", "Few compounds of Pa have been made, so a missing competing phase is likelier than usual.", "A partly filled 5f shell has several states in r²SCAN, and a calculation can end in one that is up to 0.1 eV per atom above the lowest, with another gap and another ranking of the magnetic orders.", "r²SCAN puts the filled 5f levels of protactinium too high and the empty ones too low, so the real gap may be much wider than r²SCAN's.", "With spin–orbit coupling a gap in r²SCAN+rVV10 is usually too narrow, so it needn't be nearer the real one than the gap without.", "r²SCAN+rVV10 can choose the wrong magnetic order, or give one to a crystal that really has none."], "caution": "The crystal's structure or ground state is in some doubt; see the notes after the results.", "values": {"filled_shells": {"Tl 6s": {"electrons_per_atom": 1.9, "centre_eV": -5.06, "lower_mark_eV": -6.5, "upper_mark_eV": -1.3}, "Tl 6p": {"electrons_per_atom": 1.0, "centre_eV": null, "lower_mark_eV": null, "upper_mark_eV": -2.1}, "Pb 6s": {"electrons_per_atom": 1.9, "centre_eV": -8.15, "lower_mark_eV": -10.0, "upper_mark_eV": -2.4}, "Pb 6p": {"electrons_per_atom": 1.5, "centre_eV": null, "lower_mark_eV": null, "upper_mark_eV": -2.2}, "Pa 6d": {"electrons_per_atom": 2.4, "centre_eV": null, "lower_mark_eV": null, "upper_mark_eV": -1.6}, "Pa 5f": {"electrons_per_atom": 1.8, "centre_eV": -0.91, "lower_mark_eV": -2.9, "upper_mark_eV": 0.0}, "Se 4p": {"electrons_per_atom": 4.5, "centre_eV": -3.03, "lower_mark_eV": -5.4, "upper_mark_eV": -1.7}}, "shares_within_0.3_eV_of_the_valence_band_top_percent": {"Pa 5f": 97, "Pb 6p": 1, "Se 4p": 1, "the rest": 1}, "shares_within_0.3_eV_of_the_conduction_band_bottom_percent": {"Pb 6p": 44, "Tl 6p": 20, "Se 4p": 11, "Pa 5f": 8, "Pa 6d": 1, "Tl 6s": 1, "the rest": 15}, "shares_of_the_highest_filled_state_percent": {"Pa 5f": 99}, "shares_of_the_lowest_empty_state_percent": {"Pb 6p": 44, "Tl 6p": 25, "Se 4p": 12, "Pa 5f": 2, "the rest": 17}, "other_spins_edge_below_the_valence_band_top_eV": 0.86, "other_spins_edge_above_the_conduction_band_bottom_eV": 0.09, "top_and_bottom_have_opposite_spins": true}, "structure": {"cell": {"a": 7.724, "b": 13.324, "c": 7.418, "beta": 110.06}, "sites": [["Tl", "4g", 0, 0.1693, 0], ["Pb", "2c", 0, 0, 0.5], ["Pb", "4h", 0, 0.3381, 0.5], ["Pa", "2b", 0, 0.5, 0], ["Se", "4i", 0.2809, 0, 0.2534], ["Se", "8j", 0.2319, 0.3503, 0.2442]], "relaxed_in": "r²SCAN+rVV10", "starting_structure": "a calculated one from the Alexandria database"}, "ground_state": {"method": "r²SCAN+rVV10", "program": "our DFT code", "energy_above_hull_meV_per_atom": 16, "magnetic_order": "ferromagnetic", "kind_of_order_is_decided_in_this_method": false}, "notes_on_the_results": {"notes": ["Part of Tl 6p lies far down, among the s bands, which pull its lower mark down to −13.4 eV, and can pull its centre too, which comes out at −5.12 eV, so neither is given as a value.", "Part of Pb 6p lies far down, among the s bands, which pull its lower mark down to −12.1 eV, and can pull its centre too, which comes out at −4.38 eV, so neither is given as a value.", "Part of Pa 6d lies far down, among the s bands, which pull its lower mark down to −13.4 eV, and can pull its centre too, which comes out at −4.75 eV, so neither is given as a value.", "The remaining notes are on the crystal's structure and ground state.", "The ground state's moments on protactinium are the spins alone, without the orbital moments that spin–orbit coupling brings. The real moments on protactinium, and their order, may be quite different, or they may vanish.", "The magnetic order is undecided, since the lowest states are too close to rank with confidence. The spins lie 7.4 Å or more apart and hardly couple, so they would be paramagnetic at all but the lowest temperatures.", "The gap depends on the order: in r²SCAN+rVV10 and on the same k-points, another state, with opposed spins and no net moment, has a gap that is 0.05 eV wider."]}, "run_times": {"this_property": ["Our DFT code, r²SCAN+rVV10 single point with density of states (12 atoms, 5×5×5 k-mesh, 648-point k-mesh for the density of states, spin-polarised): 2.5 min on 16 vCPUs (Intel Xeon)."]}}